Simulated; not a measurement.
{"formula": "Cu2MnSnS4", "space_group": "I-42m", "property": "core-level shift in X-ray photoemission", "of": {"line": "Cu 2p", "reference": "copper, in space group 225"}, "method": {"name": "r²SCAN without spin–orbit coupling, with a core electron taken out of one atom in a supercell of 48 atoms, and the valence electrons relaxed (ΔSCF). Our own script subtracts the reference crystal's result", "program": "VASP 6.6.1, with our DFT code and pydefect 0.10.1 for a charged supercell's images", "known_error": "Our only tests on magnets were ten lines of Fe, Co, Ni, NiO, Co₃Sn₂S₂, CuBi₂O₄ and VN (to which r²SCAN gives moments), of which divalent Cu's lay 1.5 eV below the measured one, and the others from 0.7 below to 0.4 above, while in ionic oxides without moments most lines were about 1 eV too high."}, "notes": ["The hole leaves the supercell charged. The screening part includes a correction of +0.19 eV for its periodic images, with the electrons' permittivity of 10.6 to 11.8 that our DFT code gives in PBEsol+U.", "Counted from the valence band's top, as the known error's measurements of such crystals are too, a shift tells as much of that top as of the atom's charge. Counted from the Fermi level, as most spectra are, the line would lie higher by up to that top's real distance from the conduction band. The top is r²SCAN's, whose error differs between kinds of state, so a small shift between two crystals with unlike tops may be the functional's.", "A positive shift is a higher binding energy than the reference's. The initial-state part is from the level's depth in the ground state, and the screening part is positive where the hole is screened less well than in the reference. Satellites, vibrations and surfaces are left out.", "The level's depth is from the crystal's own cell, and the screening part from two runs of the supercell with the same settings, with the hole and without. There the hole's atom is a species of its own, and the others may have softer PAW files.", "The reference was calculated at its measured structure.", "The remaining notes are on the crystal's structure and ground state.", "r²SCAN can choose the wrong magnetic order, or give one to a crystal that really has none."], "caution": "The crystal's structure or ground state is in some doubt; see the notes after the results.", "values": {"binding_energy_from_the_valence_band_top_eV": 932.18, "binding_energy_shift_eV": -0.52, "initial_state_part_eV": -1.35, "screening_part_eV": 0.83, "counted_from": "the valence band's top", "reference_counted_from": "the Fermi level"}, "structure": {"cell": {"a": 5.485, "c": 10.806}, "sites": [["Cu", "4d", 0, 0.5, 0.25], ["Mn", "2a", 0, 0, 0], ["Sn", "2b", 0, 0, 0.5], ["S", "8i", 0.2482, 0.2482, 0.1349]], "relaxed_in": "r²SCAN", "starting_structure": "a calculated one from the Materials Project"}, "ground_state": {"method": "r²SCAN", "program": "our DFT code", "energy_above_hull_meV_per_atom": 8, "magnetic_order": "antiferromagnetic"}, "notes_on_the_results": {"notes": ["The spins were started in the crystal's antiferromagnetic order. The reference, copper, is calculated with no moments allowed, so any shift includes what the moments themselves do.", "The remaining notes are on the crystal's structure and ground state.", "Without a U, the gap in r²SCAN of a compound with moments on an open d shell can be several times too narrow."]}, "run_times": {"this_property": ["Our DFT code, PBEsol+U DFPT permittivity and Born charges with their ground state (16 atoms, 120 k-points, 240-point k-mesh for the density and further k-points of its own for the field's response, spin-polarised): 3.8 min on 32 vCPUs (AMD EPYC).", "pydefect, image-charge correction: 2 s on 4 vCPUs (Intel Xeon).", "Its runs, timed or not, include those on its reference."]}}